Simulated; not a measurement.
{"material": "amorphous SiO₂/largely crystalline HfO₂ with an oxide layer of 75% Ca and 25% V", "family": "dipole layers between amorphous silica and largely crystalline hafnia", "design": {"dopant": "Ca", "codopant": "V", "share": 25}, "added_cations_1e14_per_cm2": {"Ca": 5.44, "V": 1.81}, "method": "Learned potentials made this structure. NEP89 quenched the two films, and PET-MAD relaxed them, and then, with every mass set to 25 u, melted the middle of the stack at 5000 K, held it at 3200 K for 4.5 ps, cooled it to 1400 K in 9 ps and then to 100 K, and relaxed it. r²SCAN at 500 eV (PAW, Γ point, dipole correction) then relaxed it for up to 12 steps, towards 0.12 eV/Å. Atoms tagged 0 stayed where the potentials put them, and those tagged 2 moved as one body. The undoped stacks' and crystalline oxides' values were calculated beforehand in the DFT code, with the same PAW files. A threshold shift is the vacuum step of a blank, which is the same stack with a layer of HfO₂, less this stack's.", "check_against_measurements": "This method missed its check: for six elements, differences between mean shifts were 0.32 V off, where 0.25 was allowed and predicting no change gives 0.44. That supports a large change's direction, and not its size. The other quantities are unchecked. No measured shift was compared for Ca. No measured shift was compared for V.", "limits": "There is no silicon channel, gate metal or fixed charge, and the layer was put at the interface by hand. The potentials have no explicit long-range electrostatics. PET-MAD's energies favour large dipoles more than r²SCAN's do, so it probably exaggerates differences between layers. The slab's free faces can set its gap. The melt's height is fixed by an assumed volume for each oxide, which the added thickness mostly repeats.", "note": "This is one small glass. Its step scatters from glass to glass by 0.6 to 1.2 V, depending on the layer, so only the mean of many is a prediction. A state's shares are as the DFT code divides it among the atoms, and another division would give other shares.", "zero_of_the_shifts": "The blank only adds HfO₂ to HfO₂, which should shift nothing, yet its vacuum step lies 0.26 ± 0.05 V from that of the stack with no layer, for an unknown cause. So the zero of these shifts is unsure by about that much, and those from the blank were mostly more negative than the measured ones.", "threshold_shift_of_all_cells_V": {"mean": -0.585, "standard_error": 0.078, "cells": 127, "mean_from_the_stack_with_no_layer": -0.326}, "r2SCAN": {"vacuum_step_hafnia_less_silica_eV": -0.491, "slab_gap_eV": 2.269, "highest_filled_state_shares": {"O": 0.95, "Si": 0.0, "Hf": 0.05, "Ca": 0.0, "V": 0.0}, "lowest_empty_state_shares": {"O": 0.27, "Si": 0.0, "Hf": 0.03, "Ca": 0.01, "V": 0.69}, "threshold_shift_V": -1.154, "largest_force_left_eV_per_angstrom": 0.245, "dopants": {"Ca": {"effective_coordination_number": 4.87, "oxygen_bond_angstrom": 2.342, "share_of_its_oxygens_on_Si": 0.68, "share_of_its_oxygens_on_Hf": 0.27}, "V": {"effective_coordination_number": 3.92, "oxygen_bond_angstrom": 1.725, "share_of_its_oxygens_on_Si": 0.0, "share_of_its_oxygens_on_Hf": 0.88}}, "Si_O_Si_bridges": 42, "oxygens_on_one_Si": 12, "O_O_bonds": 0}, "structure_from_the_learned_potentials": {"cell_angstrom": [10.5, 10.5, 29.0], "elements": "O O O O O O Si Si Si O O O Si O Si Si Si Si O O O O O Si O O O Si O O Si O O O Si O O O Si O O Si O O O O O Si Si O Si O O O O O Si O O Si O Si O Si Si Si O O Si O O O O Hf Hf O Hf Hf O O Hf O O O Hf O O O O O O O Hf O Hf O O O O O Hf Hf O O O Hf Hf Hf O Hf O Hf O O O Hf O Hf O O O O O Hf O O O O O Hf O O Hf O Hf O O O Hf O O Hf Hf O Ca O O O Ca O O V Ca O Ca Ca O V O O O Ca O", "tags": "1100110000001101000110000111010110110110110000010000101110000101010101111222211212222121212221212122212221121111211212122121111222121111111122121111111111111111111", "positions_angstrom": [[1.101, 6.199, 10.973], [3.604, 5.826, 10.954], [2.245, 6.961, 6.024], [9.739, 0.756, 5.238], [10.308, 1.42, 10.726], [5.587, 10.336, 10.669], [4.377, 3.445, 6.806], [8.325, 4.834, 6.586], [2.793, 5.748, 6.953], [3.972, 4.904, 6.174], [1.731, 2.239, 8.876], [9.006, 8.667, 5.566], [5.731, 8.912, 9.847], [4.181, 1.858, 12.735], [6.05, 4.673, 8.814], [9.384, 1.632, 12.109], [5.438, 9.182, 6.642], [8.047, 7.608, 6.363], [8.058, 1.578, 7.009], [2.431, 4.67, 17.348], [4.347, 8.131, 10.205], [2.16, 9.079, 7.775], [0.265, 2.458, 6.814], [9.608, 6.411, 8.597], [4.755, 3.789, 8.366], [7.102, 4.093, 9.867], [2.386, 8.042, 12.024], [1.42, 9.298, 11.621], [3.973, 8.956, 5.967], [9.874, 5.138, 12.615], [6.451, 1.424, 6.886], [8.559, 2.988, 11.791], [2.509, 5.494, 13.204], [10.213, 9.863, 7.445], [10.277, 5.302, 11.095], [0.119, 3.964, 10.214], [1.187, 9.284, 5.367], [5.62, 6.1, 9.34], [0.845, 5.024, 17.013], [9.506, 5.06, 7.699], [9.254, 6.176, 10.156], [2.383, 6.417, 11.917], [5.422, 9.258, 8.285], [1.712, 4.614, 7.424], [3.032, 2.526, 6.692], [6.487, 8.022, 6.236], [5.645, 2.652, 6.174], [4.147, 6.642, 9.662], [9.346, 2.083, 6.148], [3.34, 6.514, 8.265], [2.411, 8.58, 6.239], [6.914, 4.845, 7.433], [7.101, 8.346, 10.338], [8.411, 7.38, 7.972], [0.696, 9.274, 10.024], [0.145, 9.342, 12.586], [0.891, 2.557, 10.26], [0.404, 7.352, 8.368], [8.251, 6.157, 5.649], [1.647, 2.975, 7.447], [6.047, 0.08, 6.083], [3.16, 1.514, 11.57], [5.942, 1.275, 8.419], [7.105, 3.502, 11.371], [10.173, 9.781, 5.824], [5.441, 1.288, 9.951], [8.738, 3.546, 5.664], [6.265, 2.127, 11.079], [0.667, 8.96, 8.389], [6.55, 4.439, 12.531], [3.889, 1.647, 10.108], [1.987, 2.68, 11.488], [8.466, 1.105, 16.743], [1.908, 4.43, 22.23], [8.905, 4.424, 22.236], [0.156, 0.289, 21.938], [0.162, 7.014, 23.331], [7.246, 8.097, 19.635], [5.363, 4.307, 20.196], [7.16, 5.539, 21.951], [4.038, 3.474, 16.398], [7.16, 0.29, 21.945], [5.411, 5.87, 23.762], [0.141, 3.011, 21.747], [3.658, 1.761, 23.331], [2.234, 6.855, 19.649], [1.906, 0.621, 23.748], [5.708, 2.141, 16.239], [5.405, 3.058, 23.716], [3.628, 9.526, 17.881], [1.917, 8.314, 23.694], [3.676, 8.263, 21.743], [0.153, 1.762, 23.33], [4.872, 4.364, 17.902], [3.666, 7.016, 23.33], [0.349, 4.9, 15.516], [8.912, 8.311, 23.708], [6.937, 6.315, 18.706], [1.912, 5.874, 23.754], [1.9, 3.06, 23.697], [5.412, 9.676, 22.226], [3.72, 8.38, 19.528], [8.908, 0.616, 23.756], [3.661, 0.29, 21.936], [5.416, 8.312, 23.706], [8.189, 0.409, 18.664], [5.847, 6.056, 16.918], [5.411, 4.425, 22.239], [7.025, 9.275, 17.923], [3.54, 5.12, 19.308], [8.784, 4.391, 20.016], [7.031, 3.192, 19.677], [5.403, 0.616, 23.754], [8.956, 1.918, 19.679], [6.534, 1.423, 18.967], [7.156, 1.762, 23.338], [5.009, 4.83, 15.355], [8.907, 9.675, 22.229], [1.87, 4.211, 20.093], [8.915, 5.868, 23.76], [3.666, 3.011, 21.75], [3.189, 1.539, 17.054], [3.664, 5.538, 21.946], [0.459, 7.851, 19.467], [2.409, 0.084, 11.683], [7.594, 3.688, 17.709], [7.82, 5.925, 16.363], [8.899, 3.059, 23.714], [7.154, 3.009, 21.753], [1.91, 9.68, 22.223], [8.694, 9.545, 20.069], [0.158, 5.536, 21.945], [8.799, 5.556, 18.179], [10.358, 4.003, 17.895], [1.797, 10.453, 18.05], [0.256, 6.396, 17.759], [1.938, 9.447, 19.979], [4.474, 6.794, 18.539], [0.179, 3.022, 19.646], [5.495, 9.095, 20.142], [0.156, 8.261, 21.745], [7.164, 7.016, 23.338], [5.666, 9.608, 16.317], [7.166, 8.26, 21.748], [9.515, 0.012, 14.506], [8.352, 0.4, 12.369], [7.919, 3.058, 14.995], [9.108, 7.068, 19.564], [8.961, 9.084, 11.064], [4.114, 10.487, 15.077], [6.914, 10.064, 14.933], [2.815, 1.022, 15.471], [8.347, 5.11, 14.225], [1.365, 0.193, 15.836], [4.408, 4.26, 13.118], [0.995, 3.818, 13.717], [1.19, 1.537, 18.961], [7.396, 2.473, 16.419], [2.802, 2.682, 14.826], [0.233, 9.24, 18.048], [5.419, 7.74, 16.02], [6.063, 0.502, 13.032], [10.277, 1.842, 13.428]]}, "structure_after_r2SCAN": {"cell_angstrom": [10.5, 10.5, 29.0], "elements": "O O O O O O Si Si Si O O O Si O Si Si Si Si O O O O O Si O O O Si O O Si O O O Si O O O Si O O Si O O O O O Si Si O Si O O O O O Si O O Si O Si O Si Si Si O O Si O O O O Hf Hf O Hf Hf O O Hf O O O Hf O O O O O O O Hf O Hf O O O O O Hf Hf O O O Hf Hf Hf O Hf O Hf O O O Hf O Hf O O O O O Hf O O O O O Hf O O Hf O Hf O O O Hf O O Hf Hf O Ca O O O Ca O O V Ca O Ca Ca O V O O O Ca O", "tags": "1100110000001101000110000111010110110110110000010000101110000101010101111222211212222121212221212122212221121111211212122121111222121111111122121111111111111111111", "positions_angstrom": [[1.056, 6.047, 10.912], [3.566, 5.778, 10.948], [2.245, 6.961, 6.024], [9.739, 0.756, 5.238], [10.223, 1.311, 10.607], [5.621, 10.306, 10.661], [4.377, 3.445, 6.806], [8.325, 4.834, 6.586], [2.793, 5.748, 6.953], [3.972, 4.904, 6.174], [1.731, 2.239, 8.876], [9.006, 8.667, 5.566], [5.69, 8.881, 9.845], [4.094, 1.84, 12.698], [6.05, 4.673, 8.814], [9.269, 1.414, 11.984], [5.438, 9.182, 6.642], [8.047, 7.608, 6.363], [8.058, 1.578, 7.009], [1.94, 3.892, 17.049], [4.29, 8.122, 10.194], [2.16, 9.079, 7.775], [0.265, 2.458, 6.814], [9.608, 6.411, 8.597], [4.755, 3.789, 8.366], [7.142, 4.074, 9.82], [2.307, 7.92, 12.0], [1.362, 9.196, 11.612], [3.973, 8.956, 5.967], [9.793, 4.94, 12.54], [6.451, 1.424, 6.886], [8.435, 2.786, 11.753], [2.392, 5.338, 13.152], [10.213, 9.863, 7.445], [10.207, 5.188, 11.05], [-0.003, 3.863, 10.134], [1.187, 9.284, 5.367], [5.592, 6.069, 9.386], [0.363, 4.269, 16.775], [9.506, 5.06, 7.699], [9.23, 6.168, 10.148], [2.295, 6.3, 11.899], [5.422, 9.258, 8.285], [1.712, 4.614, 7.424], [3.032, 2.526, 6.692], [6.487, 8.022, 6.236], [5.645, 2.652, 6.174], [4.117, 6.622, 9.676], [9.346, 2.083, 6.148], [3.34, 6.514, 8.265], [2.411, 8.58, 6.239], [6.914, 4.845, 7.433], [7.011, 8.207, 10.318], [8.411, 7.38, 7.972], [0.689, 9.235, 10.018], [0.064, 9.176, 12.54], [0.797, 2.472, 10.204], [0.404, 7.352, 8.368], [8.251, 6.157, 5.649], [1.647, 2.975, 7.447], [6.047, 0.08, 6.083], [3.074, 1.406, 11.564], [5.942, 1.275, 8.419], [7.056, 3.438, 11.298], [10.173, 9.781, 5.824], [5.359, 1.225, 9.92], [8.738, 3.546, 5.664], [6.066, 2.19, 11.001], [0.667, 8.96, 8.389], [6.546, 4.383, 12.461], [3.779, 1.44, 10.082], [1.887, 2.566, 11.438], [8.277, 0.352, 16.366], [1.362, 3.502, 21.886], [8.359, 3.496, 21.892], [-0.39, -0.64, 21.595], [-0.384, 6.085, 22.988], [6.701, 7.268, 19.311], [4.863, 3.305, 19.834], [6.613, 4.611, 21.608], [3.644, 2.668, 16.018], [6.613, -0.638, 21.602], [4.865, 4.942, 23.419], [-0.405, 2.082, 21.404], [3.112, 0.832, 22.988], [1.663, 6.0, 19.326], [1.36, -0.308, 23.405], [5.217, 1.346, 15.867], [4.859, 2.13, 23.372], [3.041, 8.666, 17.571], [1.37, 7.385, 23.351], [3.129, 7.334, 21.399], [-0.393, 0.834, 22.987], [4.382, 3.552, 17.549], [3.12, 6.088, 22.987], [-0.114, 4.23, 15.266], [8.366, 7.383, 23.365], [6.398, 5.483, 18.404], [1.366, 4.946, 23.411], [1.354, 2.132, 23.354], [4.866, 8.747, 21.883], [3.156, 7.498, 19.193], [8.362, -0.313, 23.412], [3.115, -0.638, 21.593], [4.87, 7.384, 23.362], [8.032, -0.602, 18.195], [5.346, 5.302, 16.606], [4.865, 3.496, 21.895], [6.644, 8.427, 17.597], [3.034, 4.228, 18.976], [8.234, 3.458, 19.67], [6.57, 2.146, 19.302], [4.857, -0.313, 23.41], [8.446, 0.973, 19.367], [6.274, 0.499, 18.202], [6.61, 0.834, 22.994], [4.535, 4.119, 15.054], [8.361, 8.746, 21.885], [1.335, 3.33, 19.75], [8.368, 4.94, 23.416], [3.12, 2.083, 21.406], [2.749, 0.746, 16.855], [3.117, 4.609, 21.603], [-0.126, 7.014, 19.174], [2.335, -0.017, 11.766], [7.121, 2.833, 17.345], [7.339, 5.11, 16.094], [8.353, 2.13, 23.37], [6.608, 2.08, 21.409], [1.364, 8.751, 21.879], [8.178, 8.644, 19.786], [-0.388, 4.608, 21.602], [8.256, 4.725, 17.9], [9.86, 3.218, 17.582], [1.227, 9.619, 17.784], [-0.272, 5.632, 17.496], [1.362, 8.569, 19.646], [3.932, 5.931, 18.226], [-0.371, 2.19, 19.322], [4.94, 8.231, 19.78], [-0.39, 7.333, 21.402], [6.618, 6.087, 22.994], [5.176, 8.896, 16.074], [6.619, 7.332, 21.404], [9.422, -0.267, 14.348], [8.247, 0.17, 12.196], [7.371, 2.152, 14.667], [8.559, 6.184, 19.305], [8.896, 8.756, 11.052], [3.585, 9.718, 14.83], [6.387, 9.512, 14.752], [2.321, 0.234, 15.3], [8.28, 4.31, 14.133], [0.838, -0.592, 15.679], [4.37, 4.219, 12.83], [0.962, 3.52, 13.524], [0.649, 0.723, 18.629], [6.944, 1.552, 16.149], [2.252, 1.842, 14.625], [-0.523, 8.595, 17.844], [4.985, 7.021, 15.738], [5.993, 0.456, 13.077], [10.131, 1.632, 13.312]]}, "run_times": ["melt and quench of 2 cells with the learned potential PET-MAD, 64 runs (163 atoms): 2,409 to 5,309 s each on 4 vCPUs (AMD EPYC, Intel Xeon).", "r²SCAN relaxation, 127 runs (163 atoms): 123 to 1,104 s each on 16 vCPUs (AMD EPYC, Intel Xeon).", "HSE06 single point, 4 runs (163 atoms): 705 to 958 s each on 16 vCPUs (AMD EPYC, Intel Xeon)."]}